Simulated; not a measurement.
{"formula": "TiNi2B4", "space_group": "Immm", "property": "orbital make-up of the electronic states", "method": {"name": "r²SCAN, with Löwdin's projections of the states", "program": "our DFT code", "known_error": "In our tests on 61 crystals, our DFT code and VASP agreed within 0.05 eV on a centre and 1 point on a share nine times in ten, but another choice of orbitals often changes a share by 10 to 60% of itself, and typically moves a centre by 0.1 eV, or by 0.3 for an early metal's d and 0.7 for a metal's p."}, "notes": ["Our DFT code projects the states on free atoms' orbitals, made orthogonal by Löwdin's method, and our own script averages over energy, so counts and shares are approximate.", "A shell's centre is the mean energy of the middle 80% of its filled states, over all its element's atoms, and its marks are the means around their 10% and 90% points. Its count includes its share of the bonds, so a formally empty shell has one too.", "Energies are from the Fermi level, and states are counted down to −12 eV, or −17 for Ti 3d and B 2p. A shell may have gaps between its marks, so its centre is a mean and needn't be a level. Weight in a distant band can pull a mark far out, and the centre too.", "Densities of states are of both spins, and are converged to about 5%, except beside narrow peaks and in dips. Those at the Fermi level are averaged over about 0.1 eV, so beside a steep edge they take in its tail.", "The rest of the states lies in shells that aren't named, such as most elements' outer s, or in no orbital, as between the atoms. Most metals' empty p shells aren't projected on, so their neighbours' counts and shares take in part of that weight."], "structure": {"cell": {"a": 2.985, "b": 3.099, "c": 12.389}, "sites": [["Ti", "2a", 0, 0, 0], ["Ni", "4j", 0.5, 0, 0.1889], ["B", "4i", 0, 0, 0.4295], ["B", "4j", 0.5, 0, 0.3549]], "relaxed_in": "r²SCAN", "starting_structure": "a calculated one from the Alexandria database"}, "values": {"filled_shells": {"Ti 3d": {"electrons_per_atom": 2.9, "centre_eV": -3.34, "lower_mark_eV": -8.7, "upper_mark_eV": -0.6}, "Ni 3d": {"electrons_per_atom": 8.7, "centre_eV": -2.91, "lower_mark_eV": -5.1, "upper_mark_eV": -1.3}, "B 2p": {"electrons_per_atom": 2.7, "centre_eV": -5.43, "lower_mark_eV": -10.1, "upper_mark_eV": -2.0}}, "states_at_the_fermi_level_per_eV_per_atom": 0.38, "mean_states_per_eV_per_atom_in_ranges_from_the_fermi_level": {"−1.5 to 0 eV": 0.33, "−0.3 to 0 eV": 0.31, "0 to 0.3 eV": 0.36, "0 to 1.5 eV": 0.28}, "shares_at_the_fermi_level_percent": {"Ni 3d": 54, "B 2p": 25, "Ti 3d": 17, "the rest": 4}, "states_at_the_fermi_level_per_eV_per_atom_of_its_element": {"Ti 3d": 0.44, "Ni 3d": 0.71, "B 2p": 0.17}}, "ground_state": {"method": "r²SCAN", "program": "our DFT code", "energy_above_hull_meV_per_atom": 39, "magnetic_order": "none"}, "notes_on_the_results": {"notes": ["Within 1.5 eV of the Fermi level the density of states, per eV and atom and averaged over about 0.1 eV, is highest (0.87) at the lower end of that range. Within 1.5 eV of the Fermi level it is lowest (0.18) at +1.05 eV."]}, "run_times": {"this_property": ["Our DFT code, r²SCAN single point with density of states (7 atoms, 12×12×12 k-mesh, 23×23×23 k-mesh for the density of states): 20 s on 16 vCPUs (AMD EPYC)."]}}